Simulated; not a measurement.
{"formula": "CsCaMnBr5", "space_group": "C2/c", "property": "band gap", "method": {"name": "HSE06, without phonons or spin–orbit coupling", "program": "dft"}, "notes": ["Excitations within a partly filled d shell can absorb light far below this gap.", "The remaining notes are on the crystal's structure and ground state.", "r²SCAN+U+rVV10 can choose the wrong magnetic order, or give one to a crystal that really has none."], "caution": "The crystal's structure or ground state is in some doubt; see the notes after the results.", "values": {"band_gap_eV": 5.3, "gap_type": "direct", "valence_top_at": "Γ", "conduction_bottom_at": "Γ", "least_direct_gap_eV": 5.3, "sizes_of_the_largest_moments_within_atomic_spheres_μB": {"Mn": 4.45}}, "structure": {"cell": {"a": 9.525, "b": 12.896, "c": 10.268, "beta": 112.02}, "sites": [["Cs", "4e", 0, 0.3497, 0.25], ["Ca", "4a", 0, 0, 0], ["Mn", "4e", 0, 0.6866, 0.25], ["Br", "4e", 0, 0.0792, 0.25], ["Br", "8f", 0.1116, 0.2068, 0.6079], ["Br", "8f", 0.188, 0.4231, 0.9422]], "relaxed_in": "r²SCAN+U+rVV10 (U = 1.7 eV on Mn)", "starting_structure": "a calculated one from the Alexandria database"}, "ground_state": {"method": "r²SCAN+U+rVV10", "program": "dft", "energy_above_hull_meV_per_atom": 67, "band_gap_eV": 4.61, "magnetic_order": "antiferromagnetic", "kind_of_order_is_decided_in_this_method": false}, "notes_on_the_results": {"notes": ["The remaining notes are on the crystal's structure and ground state.", "The magnetic order is undecided, since the lowest states are too close to rank with confidence.", "The gap depends on the order: in r²SCAN+U+rVV10 and on the same k-points, another state, with a net moment of 5.0 μB per formula unit, has a gap that is 0.31 eV narrower."], "on_the_method": {"known_error": "We have no test on such salts of divalent manganese, and in our tests on ten ionic halides without moments, to which it gave 4 to 6 eV, HSE06 was 1.1 to 2.6 eV narrower than the measured band gap."}}, "run_times": {"this_property": ["HSE06 single point with band energies (16 atoms, 12 k-points, bands at 4 k-points, spin-polarised): 68 s on 16 vCPUs (Intel Xeon)."]}}